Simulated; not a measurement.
{"formula": "ScNbRh2Bi2", "space_group": "Pmn2_1", "property": "relaxed structure and formation energy", "method": {"name": "r²SCAN", "program": "dft", "known_error": "On compounds other than oxides and halides in our tests, it missed measured formation enthalpies by 0.06 eV per atom and volumes by 1.6% on average. Its competing phases and elements may have used one too. Put on one zero, their energies agreed within 0.13 meV per atom in nine of ten, but about one magnetic run in fifty ended in another state."}, "notes": ["A learned potential took the relaxation's first steps, and DFT finished it. No distortion of lower symmetry was looked for, except any that an order of spins or orbitals brings, so the crystal may be unstable against one.", "The values with spin–orbit coupling rest on a further run, with no atom moved. All the others leave it out. In our tests on four compounds of Pb, formation energies lay 0.12 eV per atom below measured enthalpies on average without the coupling, and 0.03 below with it.", "The hull is built from a list of measured and predicted phases of these elements, in the same method. Most of those were relaxed by a learned potential and then loosely by DFT, which in a few left the potential's cell as it was.", "In our tests the cohesive energies of 22 transition metals missed by 0.4 eV per atom on average, and a compound carries its elements' errors in proportion.", "Without spin–orbit coupling, which lowers free atoms of Tl, Pb, Bi and Po, the cohesive energy is too high.", "A label such as Rh1 counts that element's sites, in the structure's order.", "Our list of phases has no other structure of this formula, so none was compared."], "caution": "Some of these results are doubtful; see the notes after them.", "structure": {"cell": {"a": 4.485, "b": 8.958, "c": 6.336}, "sites": [["Sc", "2a", 0, 0.1241, 0], ["Nb", "2a", 0, 0.6238, 0.0224], ["Rh", "2a", 0, 0.3874, 0.28], ["Rh", "2a", 0, 0.8593, 0.2446], ["Bi", "2a", 0, 0.12, 0.4971], ["Bi", "2a", 0, 0.6309, 0.5289]], "relaxed_in": "r²SCAN", "before_relaxation": {"source": "a calculated one from the Open Quantum Materials Database", "space_group": "Pmn2_1", "cell": {"a": 4.5, "b": 8.98, "c": 6.358}, "sites": [["Sc", "2a", 0, 0.1242, 0], ["Nb", "2a", 0, 0.6244, 0.0166], ["Rh", "2a", 0, 0.3863, 0.2745], ["Rh", "2a", 0, 0.8618, 0.2438], ["Bi", "2a", 0, 0.1202, 0.497], ["Bi", "2a", 0, 0.6307, 0.5232]]}}, "values": {"formation_energy_eV_per_atom": -0.639, "energy_above_hull_meV_per_atom": 0, "cohesive_energy_eV_per_atom": 4.96, "band_gap_eV": 0.61, "gap_is_direct": false, "least_direct_gap_eV": 0.92, "density_g_per_cm3": 9.94, "volume_Å3_per_atom": 21.21, "magnetic_order": "none", "formation_energy_with_spin_orbit_eV_per_atom": -0.589, "band_gap_with_spin_orbit_eV": 0.57, "least_direct_gap_with_spin_orbit_eV": 0.91, "dimensions_of_bonding": 3, "is_polar": true, "nearest_neighbours_Å": {"Nb–Rh": 2.54, "Rh–Bi": 2.69, "Sc–Rh": 2.77}, "neighbours": {"Sc": "4 Rh (2 at 2.77, 1 at 2.83 and 1 at 2.95 Å) and 6 Bi at 3.13 to 3.19 Å", "Nb": "4 Rh (1 at 2.54, 1 at 2.67 and 2 at 2.72 Å) and 6 Bi (1 at 3.13, 2 at 3.20 and 3 at 3.21 Å)", "Rh1": "3 Nb (1 at 2.67 and 2 at 2.72 Å), 4 Bi (1 at 2.69, 2 at 2.75 and 1 at 2.76 Å) and 1 Sc at 2.95 Å", "Rh2": "1 Nb at 2.54 Å, 4 Bi (1 at 2.73, 2 at 2.74 and 1 at 2.83 Å) and 3 Sc (2 at 2.77 and 1 at 2.83 Å)", "Bi1": "4 Rh (2 at 2.74, 1 at 2.76 and 1 at 2.83 Å), 4 Sc (2 at 3.13, 1 at 3.15 and 1 at 3.19 Å) and 2 Nb at 3.21 Å", "Bi2": "4 Rh (1 at 2.69, 1 at 2.73 and 2 at 2.75 Å), 4 Nb (1 at 3.13, 2 at 3.20 and 1 at 3.21 Å) and 2 Sc at 3.14 Å"}, "lowest_mixture_of_other_formulas": [{"formula": "NbRh3", "space_group": "P6_3/mmc", "share_of_atoms": 0.4, "formation_energy_eV_per_atom": -0.582, "structure_is_from": "the Materials Project"}, {"formula": "ScBi", "space_group": "P6_3/mmc", "share_of_atoms": 0.333, "formation_energy_eV_per_atom": -0.85, "structure_is_from": "our own calculations"}, {"formula": "Bi", "share_of_atoms": 0.167}, {"formula": "Nb2Rh", "space_group": "P4_2/mnm", "share_of_atoms": 0.1, "formation_energy_eV_per_atom": -0.365, "structure_is_from": "Alexandria"}], "energy_above_that_mixture_meV_per_atom": -86}, "notes_on_the_results": {"notes": ["With a gap as narrow as this crystal's, r²SCAN can put the wrong valley lowest, as it does in Ge.", "The formation energy is relative to hcp Sc (ferromagnetic in r²SCAN, unlike the real metal; the moments lower it by about 40 meV per atom), bcc Nb, fcc Rh and rhombohedral Bi.", "The relaxed crystal is itself among the listed phases, one from OQMD.", "No moments survive from a start with parallel spins.", "The band gap is indirect, from Γ to a point near k = (0.44, 0, 0). The least direct gap lies at Γ. Here k is in the reciprocal axes of the conventional cell.", "Spin–orbit coupling narrows the gap in r²SCAN little, if at all. In our tests on such compounds of Pb, Bi or Po, that gap was typically 20 to 30% narrower than HSE06's, which may itself be too wide."]}, "run_times": {"relaxation_and_ground_state": ["The learned potential PET-MAD, first guess at the structure, which DFT may not use (12 atoms): 13 s on 4 vCPUs (AMD EPYC).", "r²SCAN single point, 4 runs (12 atoms): from 17 s (48 k-points) to 41 s (192 k-points) on 4 vCPUs (AMD EPYC), summing to 1.8 min.", "r²SCAN relaxation (12 atoms, 80 k-points, 5 steps): 14 s on 16 vCPUs (AMD EPYC).", "r²SCAN single point with band energies (12 atoms, 96 k-points, bands at 108 k-points): 19 s on 16 vCPUs (AMD EPYC).", "r²SCAN single point with band energies (12 atoms, 96 k-points, bands at 11 k-points): 24 s on 4 vCPUs (AMD EPYC).", "r²SCAN+SOC single point with band energies (12 atoms, 48 k-points, bands at 14 k-points): 25 s on 16 vCPUs (AMD EPYC).", "Together these used 25 vCPU-minutes."]}}